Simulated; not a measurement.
{"material": "CaAg on AlGaN₂(0001)", "family": "contacts to nitride semiconductors", "design": {"semiconductor": "AlGaN2", "face": "(0001)", "contact": "CaAg"}, "name": "CaAg on AlGaN₂(0001)", "semiconductor": "AlGaN2", "semiconductor_face": "(0001)", "contact": "CaAg", "contact_structure": "relaxed from COD 1509163", "contact_space_group": "Cmcm", "spin": "none, so any magnetic order is left out", "terminating_element": null, "segregated_element": null, "method": "Periodic cells of alternating semiconductor and contact, each with two interfaces and its own orientation of the contact, which takes the strain. The learned potential PET-MAD chose each cell's endings and arrangement. Our DFT code then relaxed all but the semiconductor's middle in r²SCAN (PAW, 480 eV). A barrier joins r²SCAN's Fermi level to the bulk's HSE06 band edges through the electrostatic potential in that middle, with spin–orbit coupling in the valence edge. It is the named face's, and the interface energy is the mean of that face's and the opposite one's. The interface energy is against the bulk semiconductor and the strained contact, whose strain energy is the learned potential's, at the chemical potentials given, which are in the middle of any range that is left free, and against the pure element for any added atoms. That with no reservoir has each cell at the potentials that favour it least, of those that the two crystals allow with the difference between the two mixed elements held as given. A relaxation has settled once its forces are under 0.12 eV/Å and the next step promises under 0.03 eV, or once they are under 0.35 eV/Å and two steps have gained under 0.03 eV.", "check_against_measurements": {"summary": "This method failed its comparison with measurements on such contacts. Against published electron barriers of 13 contacts on GaN and AlN, it was 1.16 eV off (root mean square), though studies of n-type and p-type layers differ by more than that among themselves. Within one study, the difference between two contacts was 1.00 eV off, which is worse than the 0.42 eV of predicting none. AlGaN₂, BN, most compounds and interface energies are unchecked. That comparison came before the search was made to favour stoichiometric faces, and a rerun of most of its cases was still worse than predicting none. The calculated gaps of GaN and AlN are 3.15 and 5.61 eV, against a measured 3.43 (Liu et al., MRS Proceedings) and 6.02 (Physical Review B 82, 075208, 2010). So these values are this method's, and aren't known to be a real contact's.", "properties": {}}, "notes": ["with one cell, the barrier is that of the arrangement found, and another search could give a different one", "across this face the ordered alloy is a stack of pure planes, and each face is tried with only three of its four endings, so which parent compound's layer the contact meets, and a surplus of up to a plane, needn't be a preference", "on this polar face the barrier is rough, as the potential's slope in the semiconductor's middle is followed in a straight line to the face", "every interface is clean and at 0 K; the search lets the outer 3 to 4 Å of each crystal mix, which for a reactive metal can take up most or all of the contact, as that may be only 11 Å thick", "the search is short and can miss the lowest arrangement, and the barriers have no image lowering or band bending", "the k-mesh is shifted to leave out the zone's centre, so states at a band's very edge aren't sampled; a negative barrier means that the Fermi level lies in the band, and its size is rough", "VASP supplied the band edges' small steps from the k-mesh to the true extrema, and the spin–orbit shift", "the two mixed elements' chemical potentials differ as the energies of formation of AlN and GaN do, or as nearly as the contact allows", "in choosing the cells, any more or less N than a stoichiometric face has was priced at whichever end of the semiconductor's range of chemical potentials favours it least", "AlGaN₂ is an ordered crystal, which stands for the alloy with equal parts", "the search could add or remove outer atoms, so the element that meets the contact needn't be the one that usually ends this face"], "electron_barrier_eV": 1.74, "hole_barrier_eV": 2.44, "hse06_band_gap_eV": 4.18, "interface_energy_J_per_m2": 0.83, "interface_energy_with_no_reservoir_J_per_m2": 0.97, "values_are": "means over the cells", "cells_without_a_result": 0, "barrier_standard_error_eV": 0.27, "barrier_standard_error_is": "from the 0.27 eV by which such a contact's cells usually scatter", "chemical_potentials_against_the_elements_eV": {"Al": -2.6, "Ga": -0.65, "N": -0.65, "Ca": -0.31, "Ag": -0.31}, "cells": [{"contact_face": "(001)", "contact_strains_percent": [2.1, -3.5], "area_angstrom2": 68.5, "formula": "Ag19Al32Ca23Ga40N72", "electron_barrier_eV": 1.74, "hole_barrier_eV": 2.44, "interface_energy_J_per_m2": 0.83, "rough_electron_barrier_at_the_opposite_face_eV": 1.34, "k_mesh": [4, 4, 1], "largest_force_eV_per_angstrom": 0.068, "relaxation_settled": true, "thickest_mixed_layer_angstrom": 0.0, "contact_atoms": 42, "contact_atoms_over_3.6_angstrom_from_the_semiconductors": 30, "structure_from_the_learned_potential": {"lattice_angstrom": [[-1.573, 8.172, 0.0], [-7.864, -2.724, 0.0], [0.897, 1.853, 39.729]], "species": ["Ca", "Ca", "Ca", "Ag", "Ag", "Ag", "Ag", "Ca", "Ca", "Ca", "Ca", "Ca", "N", "N", "N", "N", "N", "N", "N", "N", "Ga", "Ga", "Ga", "Ga", "Ga", "Ga", "Ga", "Ga", "N", "N", "N", "N", "N", "N", "N", "N", "Al", "Al", "Al", "Al", "Al", "Al", "Al", "Al", "N", "N", "N", "N", "N", "N", "N", "N", "Ga", "Ga", "Ga", "Ga", "Ga", "Ga", "Ga", "Ga", "N", "N", "N", "N", "N", "N", "N", "N", "Al", "Al", "Al", "Al", "Al", "Al", "Al", "Al", "N", "N", "N", "N", "N", "N", "N", "N", "Ga", "Ga", "Ga", "Ga", "Ga", "Ga", "Ga", "Ga", "N", "N", "N", "N", "N", "N", "N", "N", "Al", "Al", "Al", "Al", "Al", "Al", "Al", "Al", "N", "N", "N", "N", "N", "N", "N", "N", "Ga", "Ga", "Ga", "Ga", "Ga", "Ga", "Ga", "Ga", "Al", "Al", "Al", "N", "N", "N", "N", "N", "N", "N", "N", "Al", "Al", "Al", "Al", "Al", "Ga", "Ga", "N", "N", "N", "N", "N", "Ga", "Ga", "N", "Ga", "N", "N", "Ga", "Ga", "Ga", "Ca", "Ca", "Ca", "Ag", "Ag", "Ag", "Ag", "Ag", "Ca", "Ca", "Ag", "Ca", "Ca", "Ca", "Ca", "Ag", "Ag", "Ag", "Ca", "Ca", "Ca", "Ag", "Ag", "Ag", "Ca", "Ca", "Ca", "Ag", "Ag", "Ag"], "cartesian_positions_angstrom": [[-7.87, -0.436, -15.328], [-3.563, 7.024, -15.326], [-5.86, 3.373, -15.238], [-3.152, 1.819, -14.992], [-1.018, 5.232, -14.867], [-5.043, -1.742, -14.866], [-1.492, 0.864, -12.994], [-8.244, 4.757, -12.478], [-4.69, 0.854, -12.252], [-3.089, 3.63, -12.251], [-7.844, 1.023, -12.117], [-4.809, 6.279, -12.116], [-4.652, 2.683, -10.634], [-6.29, 0.061, -10.623], [-3.199, 5.414, -10.625], [-3.186, -0.045, -10.603], [-1.556, 2.778, -10.602], [-6.325, 5.431, -10.573], [-7.867, 2.758, -10.573], [-9.4, 5.425, -10.531], [-7.849, -0.934, -9.905], [-3.117, 7.263, -9.906], [-3.081, 1.778, -9.852], [-4.763, 4.484, -9.835], [-6.265, 1.881, -9.835], [-4.79, -0.93, -9.819], [-1.591, 4.612, -9.819], [-7.848, 4.529, -9.754], [-7.86, -0.9, -7.935], [-3.151, 7.256, -7.935], [-3.132, 1.808, -7.918], [-4.724, 4.526, -7.902], [-6.282, 1.827, -7.902], [-4.731, -0.911, -7.895], [-1.577, 4.552, -7.895], [-7.859, 4.537, -7.844], [-0.014, 0.008, -7.322], [-3.142, -0.009, -7.325], [-1.563, 2.724, -7.325], [-6.301, 0.003, -7.314], [-3.154, 5.455, -7.314], [-4.704, 2.716, -7.304], [-7.861, 2.721, -7.288], [-6.287, 5.447, -7.288], [-6.294, 0.002, -5.436], [-7.864, 2.72, -5.419], [-3.146, -0.001, -5.442], [-4.714, 2.722, -5.431], [-6.288, 5.45, -5.418], [-0.008, 0.004, -5.438], [-1.573, 2.725, -5.443], [-3.149, 5.45, -5.436], [-7.866, -0.906, -4.754], [-1.577, 4.538, -4.753], [-4.719, -0.903, -4.753], [-6.289, 1.815, -4.749], [-7.869, 4.543, -4.754], [-3.148, 7.266, -4.754], [-3.141, 1.814, -4.755], [-4.716, 4.539, -4.749], [-7.864, -0.908, -2.798], [-1.573, 4.54, -2.798], [-4.718, -0.908, -2.798], [-6.291, 1.816, -2.798], [-7.864, 4.54, -2.798], [-3.145, 7.264, -2.798], [-3.145, 1.816, -2.798], [-4.718, 4.54, -2.798], [-6.291, 0.0, -2.226], [-7.864, 2.724, -2.226], [-3.145, 0.0, -2.226], [-4.718, 2.724, -2.226], [-6.291, 5.448, -2.226], [0.0, 0.0, -2.226], [-1.573, 2.724, -2.226], [-3.145, 5.448, -2.226], [-6.291, 0.0, -0.334], [-7.864, 2.724, -0.334], [-3.145, 0.0, -0.334], [-4.718, 2.724, -0.334], [-6.291, 5.448, -0.334], [0.0, 0.0, -0.334], [-1.573, 2.724, -0.334], [-3.145, 5.448, -0.334], [-7.864, -0.908, 0.334], [-1.573, 4.54, 0.334], [-4.718, -0.908, 0.334], [-6.291, 1.816, 0.334], [-7.864, 4.54, 0.334], [-3.145, 7.264, 0.334], [-3.145, 1.816, 0.334], [-4.718, 4.54, 0.334], [-7.864, -0.908, 2.3], [-1.573, 4.54, 2.3], [-4.718, -0.908, 2.3], [-6.291, 1.816, 2.3], [-7.864, 4.54, 2.3], [-3.145, 7.264, 2.3], [-3.145, 1.816, 2.3], [-4.718, 4.54, 2.3], [-6.291, 0.0, 2.872], [-7.864, 2.724, 2.872], [-3.145, 0.0, 2.872], [-4.718, 2.724, 2.872], [-6.291, 5.448, 2.872], [0.0, 0.0, 2.872], [-1.573, 2.724, 2.872], [-3.145, 5.448, 2.872], [-6.293, 0.005, 4.763], [-7.864, 2.729, 4.77], [-3.144, -0.0, 4.789], [-4.725, 2.729, 4.785], [-6.295, 5.446, 4.77], [0.008, -0.005, 4.766], [-1.572, 2.723, 4.79], [-3.152, 5.448, 4.763], [-7.848, -0.919, 5.416], [-1.576, 4.558, 5.412], [-4.733, -0.914, 5.413], [-6.303, 1.813, 5.428], [-7.861, 4.54, 5.442], [-3.127, 7.258, 5.418], [-3.155, 1.821, 5.41], [-4.721, 4.554, 5.43], [-3.142, 5.442, 8.004], [-6.281, 0.002, 7.997], [-4.784, 2.764, 7.932], [-3.161, 1.823, 7.455], [-4.736, -0.915, 7.378], [-1.578, 4.561, 7.377], [-7.862, 4.54, 7.42], [-3.117, 7.244, 7.387], [-7.832, -0.923, 7.385], [-6.31, 1.812, 7.406], [-4.724, 4.561, 7.41], [-9.429, 5.443, 8.0], [-3.139, -0.067, 7.854], [-1.514, 2.752, 7.846], [-7.878, 2.729, 7.983], [-6.302, 5.459, 7.99], [-3.173, 7.283, 10.63], [-7.89, -0.886, 10.599], [-3.118, -0.042, 9.742], [-1.527, 2.723, 9.731], [-9.44, 5.45, 9.934], [-7.89, 2.707, 9.882], [-6.293, 5.477, 9.891], [-4.758, 4.574, 10.665], [-6.339, 1.835, 10.659], [-4.743, 2.741, 9.895], [-7.851, 4.524, 10.623], [-3.151, 5.433, 9.937], [-6.277, 0.015, 9.927], [-1.575, 4.453, 10.586], [-4.648, -0.861, 10.593], [-3.125, 1.804, 9.863], [-1.836, 5.936, 13.215], [-6.1, -1.47, 13.201], [-3.879, 2.197, 12.989], [-3.047, -0.867, 12.866], [-0.799, 3.012, 12.859], [-6.547, 3.728, 12.858], [-4.285, -0.013, 15.277], [-2.175, 3.63, 15.274], [-4.92, 5.152, 15.271], [-6.969, 1.597, 15.271], [-7.967, 4.549, 15.34], [-1.287, 0.679, 15.263], [-3.907, 2.2, 17.616], [-1.822, 5.837, 17.61], [-6.01, -1.426, 17.623], [-6.592, 3.753, 17.664], [-2.938, -0.787, 17.639], [-0.826, 2.855, 17.632], [-1.245, 0.655, 19.972], [-7.003, 1.569, 19.977], [-4.924, 5.207, 19.985], [-8.009, 4.545, 19.979], [-4.315, 0.035, 19.977], [-2.241, 3.662, 19.944], [-3.892, 2.244, 22.316], [-1.843, 5.798, 22.317], [-5.96, -1.458, 22.262], [-6.656, 3.752, 22.338], [-2.954, -0.731, 22.34], [-0.841, 2.854, 22.254]]}, "structure_relaxed_in_r2scan": {"lattice_angstrom": [[-1.573, 8.172, 0.0], [-7.864, -2.724, 0.0], [0.912, 1.85, 39.745]], "species": ["Ca", "Ca", "Ca", "Ag", "Ag", "Ag", "Ag", "Ca", "Ca", "Ca", "Ca", "Ca", "N", "N", "N", "N", "N", "N", "N", "N", "Ga", "Ga", "Ga", "Ga", "Ga", "Ga", "Ga", "Ga", "N", "N", "N", "N", "N", "N", "N", "N", "Al", "Al", "Al", "Al", "Al", "Al", "Al", "Al", "N", "N", "N", "N", "N", "N", "N", "N", "Ga", "Ga", "Ga", "Ga", "Ga", "Ga", "Ga", "Ga", "N", "N", "N", "N", "N", "N", "N", "N", "Al", "Al", "Al", "Al", "Al", "Al", "Al", "Al", "N", "N", "N", "N", "N", "N", "N", "N", "Ga", "Ga", "Ga", "Ga", "Ga", "Ga", "Ga", "Ga", "N", "N", "N", "N", "N", "N", "N", "N", "Al", "Al", "Al", "Al", "Al", "Al", "Al", "Al", "N", "N", "N", "N", "N", "N", "N", "N", "Ga", "Ga", "Ga", "Ga", "Ga", "Ga", "Ga", "Ga", "Al", "Al", "Al", "N", "N", "N", "N", "N", "N", "N", "N", "Al", "Al", "Al", "Al", "Al", "Ga", "Ga", "N", "N", "N", "N", "N", "Ga", "Ga", "N", "Ga", "N", "N", "Ga", "Ga", "Ga", "Ca", "Ca", "Ca", "Ag", "Ag", "Ag", "Ag", "Ag", "Ca", "Ca", "Ag", "Ca", "Ca", "Ca", "Ca", "Ag", "Ag", "Ag", "Ca", "Ca", "Ca", "Ag", "Ag", "Ag", "Ca", "Ca", "Ca", "Ag", "Ag", "Ag"], "cartesian_positions_angstrom": [[-7.872, -0.421, -15.36], [-3.574, 7.024, -15.359], [-5.87, 3.389, -15.24], [-3.165, 1.819, -15.042], [-1.026, 5.217, -14.878], [-5.03, -1.715, -14.876], [-1.505, 0.872, -13.056], [-8.267, 4.774, -12.511], [-4.694, 0.853, -12.306], [-3.087, 3.638, -12.307], [-7.845, 1.008, -12.131], [-4.795, 6.289, -12.132], [-4.653, 2.686, -10.624], [-6.286, 0.064, -10.602], [-3.2, 5.411, -10.602], [-3.19, -0.04, -10.589], [-1.56, 2.782, -10.589], [-6.316, 5.438, -10.543], [-7.868, 2.75, -10.542], [-9.396, 5.424, -10.509], [-7.852, -0.933, -9.916], [-3.118, 7.266, -9.916], [-3.086, 1.782, -9.869], [-4.76, 4.484, -9.842], [-6.264, 1.88, -9.842], [-4.785, -0.925, -9.823], [-1.592, 4.606, -9.823], [-7.845, 4.529, -9.766], [-7.861, -0.899, -7.92], [-3.153, 7.257, -7.92], [-3.134, 1.809, -7.908], [-4.722, 4.527, -7.886], [-6.281, 1.825, -7.886], [-4.73, -0.91, -7.876], [-1.577, 4.551, -7.876], [-7.858, 4.537, -7.834], [-0.012, 0.007, -7.332], [-3.142, -0.007, -7.33], [-1.565, 2.724, -7.33], [-6.301, 0.003, -7.318], [-3.153, 5.455, -7.318], [-4.704, 2.716, -7.308], [-7.86, 2.722, -7.295], [-6.288, 5.446, -7.296], [-6.294, 0.001, -5.424], [-7.862, 2.719, -5.41], [-3.145, -0.001, -5.432], [-4.712, 2.72, -5.42], [-6.286, 5.449, -5.41], [-0.005, 0.003, -5.431], [-1.572, 2.724, -5.432], [-3.148, 5.45, -5.424], [-7.866, -0.908, -4.76], [-1.576, 4.538, -4.759], [-4.718, -0.904, -4.759], [-6.288, 1.814, -4.754], [-7.868, 4.542, -4.761], [-3.146, 7.266, -4.76], [-3.139, 1.812, -4.76], [-4.715, 4.538, -4.754], [-7.864, -0.908, -2.798], [-1.573, 4.54, -2.798], [-4.718, -0.908, -2.798], [-6.291, 1.816, -2.798], [-7.864, 4.54, -2.798], [-3.145, 7.264, -2.798], [-3.145, 1.816, -2.798], [-4.718, 4.54, -2.798], [-6.291, 0.0, -2.226], [-7.864, 2.724, -2.226], [-3.145, 0.0, -2.226], [-4.718, 2.724, -2.226], [-6.291, 5.448, -2.226], [0.0, 0.0, -2.226], [-1.573, 2.724, -2.226], [-3.145, 5.448, -2.226], [-6.291, 0.0, -0.334], [-7.864, 2.724, -0.334], [-3.145, 0.0, -0.334], [-4.718, 2.724, -0.334], [-6.291, 5.448, -0.334], [0.0, 0.0, -0.334], [-1.573, 2.724, -0.334], [-3.145, 5.448, -0.334], [-7.864, -0.908, 0.334], [-1.573, 4.54, 0.334], [-4.718, -0.908, 0.334], [-6.291, 1.816, 0.334], [-7.864, 4.54, 0.334], [-3.145, 7.264, 0.334], [-3.145, 1.816, 0.334], [-4.718, 4.54, 0.334], [-7.864, -0.908, 2.3], [-1.573, 4.54, 2.3], [-4.718, -0.908, 2.3], [-6.291, 1.816, 2.3], [-7.864, 4.54, 2.3], [-3.145, 7.264, 2.3], [-3.145, 1.816, 2.3], [-4.718, 4.54, 2.3], [-6.291, 0.0, 2.872], [-7.864, 2.724, 2.872], [-3.145, 0.0, 2.872], [-4.718, 2.724, 2.872], [-6.291, 5.448, 2.872], [0.0, 0.0, 2.872], [-1.573, 2.724, 2.872], [-3.145, 5.448, 2.872], [-6.291, 0.007, 4.755], [-7.862, 2.727, 4.762], [-3.145, -0.0, 4.776], [-4.725, 2.727, 4.771], [-6.294, 5.444, 4.762], [0.008, -0.006, 4.757], [-1.573, 2.722, 4.776], [-3.152, 5.443, 4.755], [-7.848, -0.918, 5.419], [-1.575, 4.555, 5.422], [-4.733, -0.915, 5.423], [-6.3, 1.814, 5.44], [-7.862, 4.538, 5.449], [-3.13, 7.254, 5.42], [-3.156, 1.821, 5.423], [-4.722, 4.548, 5.44], [-3.149, 5.442, 8.013], [-6.289, 0.003, 8.012], [-4.781, 2.759, 7.972], [-3.163, 1.824, 7.425], [-4.739, -0.916, 7.374], [-1.578, 4.558, 7.373], [-7.864, 4.538, 7.408], [-3.124, 7.245, 7.37], [-7.837, -0.92, 7.369], [-6.309, 1.816, 7.402], [-4.729, 4.554, 7.402], [-9.433, 5.444, 8.001], [-3.142, -0.06, 7.871], [-1.52, 2.747, 7.869], [-7.878, 2.728, 8.009], [-6.305, 5.455, 8.011], [-3.164, 7.277, 10.62], [-7.882, -0.902, 10.607], [-3.12, -0.04, 9.738], [-1.526, 2.716, 9.736], [-9.446, 5.452, 9.899], [-7.89, 2.707, 9.888], [-6.295, 5.474, 9.89], [-4.759, 4.589, 10.724], [-6.353, 1.825, 10.724], [-4.74, 2.736, 9.919], [-7.861, 4.531, 10.654], [-3.165, 5.433, 9.913], [-6.289, 0.022, 9.912], [-1.593, 4.458, 10.607], [-4.66, -0.854, 10.615], [-3.121, 1.8, 9.936], [-1.805, 5.967, 13.18], [-6.084, -1.482, 13.178], [-3.897, 2.207, 12.982], [-3.051, -0.86, 12.845], [-0.808, 3.034, 12.837], [-6.542, 3.734, 12.853], [-4.274, -0.01, 15.271], [-2.169, 3.646, 15.268], [-4.896, 5.173, 15.234], [-6.961, 1.588, 15.233], [-7.94, 4.543, 15.344], [-1.267, 0.689, 15.217], [-3.896, 2.199, 17.602], [-1.805, 5.851, 17.606], [-6.001, -1.43, 17.619], [-6.567, 3.744, 17.64], [-2.919, -0.78, 17.608], [-0.819, 2.853, 17.598], [-1.233, 0.659, 19.957], [-6.988, 1.569, 19.967], [-4.905, 5.208, 19.97], [-7.982, 4.542, 19.965], [-4.297, 0.026, 19.957], [-2.219, 3.662, 19.922], [-3.89, 2.246, 22.296], [-1.835, 5.806, 22.301], [-5.948, -1.455, 22.249], [-6.654, 3.764, 22.329], [-2.958, -0.727, 22.325], [-0.84, 2.858, 22.228]]}}], "notes_on_the_results": {"notes": ["the search could add or remove atoms at the chemical potentials given, as if from a reservoir, and the interface energy includes what that gained; had the two crystals been their only source, with pure elements left over or the alloy's proportions shifted, the same cells would give 0.97 J/m², or less if those elements reacted in turn"]}, "run_times": ["structure search with the learned potential PET-MAD (186 atoms): 716 s on 16 vCPUs (AMD EPYC).", "r²SCAN relaxation in our DFT code (186 atoms): 327 s on 16 vCPUs (AMD EPYC).", "r²SCAN single point in our DFT code (186 atoms): 1,240 s on 16 vCPUs (AMD EPYC)."]}